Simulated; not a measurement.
{"formula": "Mg4CuGa", "space_group": "I422", "property": "surface energy and work function", "of": {"face": "(1 0 1)", "terminations": ["half a plane of Mg, with Ga at 0.36 Å beneath it as cut", "half a plane of Mg, with Mg at 1.31 Å and Cu at 1.67 Å beneath it as cut"]}, "method": {"name": "r²SCAN on a slab", "program": "dft", "known_error": "In our r²SCAN tests, work functions were 0.2 eV too low on average and up to 0.7 (37 faces of 16 crystals), and five elements' mean surface energies within 21% of measurement; compounds' are untested."}, "notes": ["The surface stress is rough: in our test on one face of a metal, it went from 0.8 to 1.9 N/m with the mesh and the thickness.", "The cut leaves half of one plane on each side, and a face that ends in a whole plane can have very different values.", "The cut breaks 34.1 Mg–Mg (3.03 to 3.53 Å), 10.8 Mg–Ga (2.80 Å), 7.2 Mg–Cu (2.80 Å) and 3.6 Cu–Ga (2.56 Å) bonds per nm², for the two new faces together.", "The slab's two sides differ, so its energy and stress are their means, and any pair of numbers is in the order of the terminations.", "The slab is bare and stoichiometric. A learned potential (PET-OMat) chose its cut and starting positions, from which r²SCAN relaxed it, with its middle held. A reconstruction may have been missed, and no other thickness was tried."], "structure": {"cell": {"a": 6.646, "c": 5.123}, "sites": [["Mg", "8j", 0.1613, 0.6613, 0.25], ["Cu", "2a", 0, 0, 0], ["Ga", "2b", 0, 0, 0.5]], "relaxed_in": "r²SCAN", "starting_structure": "a calculated one from the Alexandria database", "slab": {"atoms": 48, "thickness_A": 16.2, "surface_cell": {"a": 6.65, "b": 8.39, "gamma": 90.0}}}, "values": {"mean_surface_energy_J_per_m2": 0.98, "work_function_eV": [3.94, 3.66], "mean_tensile_surface_stress_averaged_over_directions_N_per_m": 1.1, "outer_atoms_move_out_from_slab_middle_A": [{"Mg": -0.12}, {"Mg": -0.26}]}, "ground_state": {"method": "r²SCAN", "program": "dft", "energy_above_hull_meV_per_atom": 24, "magnetic_order": "none"}, "notes_on_the_results": {"notes": ["Another cut of this face gives 0.89 J/m², as the mean of its two sides."]}, "run_times": {"this_property": ["The learned potential PET-OMat, first guess at the structure, which DFT may not use (6 atoms): 8 s on 4 vCPUs (Intel Xeon).", "The learned potential PET-OMat, screening and relaxations of candidate slabs, 3 runs (at most 112 atoms): from 30 s (1 face) to 2.9 min (13 faces) on 16 vCPUs (AMD EPYC), summing to 4.0 min.", "r²SCAN relaxation in a fixed cell, 6 runs (cell with vacuum): from 13 s (18 atoms, 56 k-points, 4 steps) to 2.3 min (60 atoms, 24 k-points, 4 steps) on 16 vCPUs, summing to 8.2 min.", "r²SCAN single point, 9 runs: from 34 s (12 atoms, 924 k-points) to 2.4 min (60 atoms, 55 k-points, cell with vacuum) on 16 vCPUs, summing to 11 min.", "r²SCAN single point, 3 runs (6 atoms): from 83 s (1,694 k-points) to 2.1 min (1,980 k-points) on 4 vCPUs (Intel Xeon), summing to 5.0 min.", "Together these used 6.6 vCPU-hours.", "These runs were for 6 cuts of its faces together."]}}